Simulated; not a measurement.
{"formula": "Hg(NO3)(OH)", "space_group": "P2_1/c", "property": "point defect", "of": {"defect": "H vacancy"}, "method": {"name": "r²SCAN+rVV10 supercell at one k-point, searched from several starting structures in PBEsol, corrected for its size, and set against HSE06's band edges", "program": "VASP 6.6.1, with our DFT code for the band edges and the permittivity, and pydefect 0.10.1 for the correction"}, "notes": ["The remaining notes are on the crystal's structure and ground state.", "The gap in r²SCAN+rVV10 is typically 20 to 30% too narrow, by our tests."], "caution": "Some of these results are doubtful; see the notes after them.", "values": {"host_band_gap_eV": 3.78, "stable_charges": [1, 0, -1], "transition_levels": [{"charges": "+1/0", "above_valence_band_eV": 1.19, "below_conduction_band_eV": 2.6}, {"charges": "0/-1", "above_valence_band_eV": 1.48, "below_conduction_band_eV": 2.3}], "formation_energy_with_fermi_level_at_valence_band_top_eV": {"+1": 0.25, "0": 1.43, "-1": 2.91}, "formation_energy_with_fermi_level_in_mid_gap_eV": 1.02, "growth_for_these_energies": {"chemical_potentials_from_elements_at_0_K_eV": {"H": -1.52}, "in_equilibrium_with": ["N₂ gas at 1000 K and 1 bar", "solid H₂O from the Materials Project", "solid HgO from the Materials Project"]}, "unpaired_electrons": {"+1": 0, "0": 1, "-1": 0}, "capture_of_a_carrier": {"charge_before": 0, "captures": "electron", "zero_phonon_line_eV": 2.3, "relaxation_energy_eV": 1.12, "mean_phonon_energy_meV": 52, "huang_rhys_factor": null, "classical_barrier_to_nonradiative_capture_eV": 0.31, "emission_peak_if_radiative_eV": 1.18, "emission_width_at_300_K_eV": 0.65}}, "structure": {"cell": {"a": 6.517, "b": 7.163, "c": 7.621, "beta": 114.42}, "sites": [["Hg", "4e", 0.004, 0.1311, 0.2725], ["N", "4e", 0.4135, 0.159, 0.0811], ["H", "4e", 0.2754, 0.6358, 0.9502], ["O", "4e", 0.1095, 0.6305, 0.9024], ["O", "4e", 0.213, 0.1049, 0.0384], ["O", "4e", 0.4266, 0.5722, 0.2977], ["O", "4e", 0.4434, 0.2005, 0.4961]], "relaxed_in": "r²SCAN+rVV10", "starting_structure": "a calculated one from the Materials Project"}, "ground_state": {"method": "r²SCAN+rVV10", "program": "our DFT code", "energy_above_hull_meV_per_atom": 0, "magnetic_order": "none"}, "notes_on_the_results": {"notes": ["Charges from +1 to −1 were calculated, in a supercell of 84 atoms whose images lie 9.7 Å apart. There, at one mean-value k-point, away from Γ, VASP relaxed about ten defect structures with PBEsol, and then, with r²SCAN+rVV10, the best at each charge that the defect held. A relaxation stops, often at its first step in the second functional, once it is predicted to gain under 4 meV more in the first or 8 meV in the second, and that gain is counted. One that runs out of steps may have up to 50 meV left. The size correction (after Kumagai and Oba) uses a static permittivity of 6.5 to 9.4 by axis.", "Aligned by the mean electrostatic potential, HSE06's valence-band top lies 0.87 eV below r²SCAN+rVV10's, and its conduction-band bottom 0.54 eV above r²SCAN+rVV10's, whose gap is 2.37 eV with the supercell's settings. These values leave out spin–orbit coupling, which narrows the ground state's gap by 0.03 eV. Unless it is said below, a deep level stays put while those edges move, so its depth changes by that edge's shift.", "At a charge of −1, its nearest O (at first 0.99 Å away) moves about 0.2 Å outwards. At a charge of 0, with one unpaired electron and 74% of the atoms' spin on one O, its nearest O (at first 0.99 Å away) moves by under 0.05 Å on average. At a charge of +1, its nearest O (at first 0.99 Å away) moves about 0.35 Å inwards, and two O have formed a bond of 1.43 Å.", "By these energies the crystal can't form from H₂, N₂ and O₂ at 1000 K and 1 bar (−0.71 eV for H, −1.03 eV for N and −1.10 eV for O), so the growth that needs the least of those gases is taken, whether or not it is the best.", "At a charge of 0 the defect can capture an electron from the conduction-band bottom, which frees 2.30 eV. The atoms then move, by 7.1 amu^½ Å in mass-weighted distance, and give 1.12 eV to phonons, so the emission peaks at 1.18 eV. Of that relaxation, 0.33 eV is the correction for the cell's size, mostly for the ions' polarisation beyond it. The motion and its forces are only those within the cell. By the forces that set off that motion, the phonons' mean energy is 52 meV, and so the Huang–Rhys factor is 22. That makes the band 0.57 eV wide at half its height in the cold, and 0.65 eV at 300 K. The two states' parabolas cross 0.31 eV up, which is the classical barrier to capture without light. Any error in HSE06's gap passes into these energies. Stiff modes rule the phonons' mean energy, and far softer ones the atoms' motion, so that Huang–Rhys factor can't be trusted. In our tests in GaN, this method's emission peaks were 0.15 to 0.9 eV too low.", "With the Fermi level less than 0.87 eV below the conduction-band bottom its energy is below zero, so it would form until it had pushed the Fermi level back.", "HSE06 often makes so wide a gap too narrow, by a few tenths of an eV or, in the widest, by over 2 eV, so levels may lie further from one edge or both than is given, and one just inside the true gap may be missed. The edges' error also passes into the formation energies of charged states, and of those with a shallow or localised carrier.", "At positive charges the search also started with the atom that has lost its H bonded to a neighbouring one. Where that left a charge with several likely forms, r²SCAN+rVV10 relaxed each, and chose among them. A lower form that none of the starts leads to isn't ruled out."], "on_the_method": {"known_error": "This sort of defect wasn't checked systematically, but donors' levels deeper than 0.1 eV were 0.4 eV from measured ones on average, and anion vacancies' 0.6 eV; formation energies were 0.5 eV off for Schottky and Frenkel pairs, nearly all in halides, and a like calculation of neutral oxygen vacancies was 0.8 eV off."}}, "run_times": {"this_property": ["Our DFT code, r²SCAN single point (28 atoms, 36 k-points): 7 s on 4 vCPUs (AMD EPYC 9R45).", "Our DFT code, r²SCAN single point (28 atoms, 120 k-points): 10 s on 16 vCPUs (AMD EPYC).", "Our DFT code, r²SCAN single point with band energies, 2 runs (28 atoms, 36 k-points): 8 s (bands at 16 k-points) and 14 s (bands at 92 k-points) on 16 vCPUs (AMD EPYC).", "Our DFT code, HSE06 single point with band energies (28 atoms, 36 k-points, bands at 1 k-point): 3.2 min on 16 vCPUs (Intel Xeon).", "Our DFT code, r²SCAN single point with band energies (28 atoms, 60 k-points, bands at 4 k-points): 12 s on 16 vCPUs (Intel Xeon).", "Our DFT code, r²SCAN DFPT Γ-point phonons, permittivity and Born charges with their ground state (28 atoms, 48 k-points, further k-points of its own for the field's response): 1.9 min on 16 vCPUs (Intel Xeon).", "pydefect, finite-size charge corrections, 11 runs: 2 to 4 s each on 4 vCPUs, summing to 31 s.", "Its runs, timed or not, include those on the perfect crystal, and any on an element, but not those behind its hull of competing phases."]}}